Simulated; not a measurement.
{"formula": "TaCo4Pd", "space_group": "F-43m", "property": "electric field gradients and quadrupole couplings", "method": {"name": "r²SCAN", "program": "dft", "known_error": "In our tests on 74 crystals, none a known magnet or with a U, 83 quadrupole couplings lay typically 10% from the measured ones, but small ones can be far off, and in four salts with nearly degenerate d orbitals Fe's Mössbauer splittings were mostly 1.6 to 3 times too large."}, "notes": ["The gradients are for atoms at rest. Vzz is the tensor's principal value of largest size. A coupling is the size of eQVzz/h, for the isotope's tabulated quadrupole moment Q (Stone, IAEA, INDC(NDS)-0833, 2021).", "Spin–orbit coupling is left out, which can move the gradients at and beside Ta. In our tests it moved some heavy elements' by next to nothing, and Bi's in Bi₂Se₃ by over half.", "The gradients are those of the magnetic state, whose order, uneven filling of the orbitals or slight distortion can give a site a gradient or an asymmetry that the structure's symmetry forbids. Where it makes a site's atoms differ, the largest is given. An NQR line leaves out the hyperfine field of that order, which would split it.", "The remaining notes are on the crystal's structure and ground state.", "r²SCAN puts the magnetic metals Cr, Fe and Co too low in energy beside many of their compounds, so one that has been made can seem unstable, most of all where that element is among its competing phases.", "r²SCAN can give a metal moments that are too large, or that the real one lacks, and can choose the wrong order."], "structure": {"cell": {"a": 6.691}, "sites": [["Ta", "4a", 0, 0, 0], ["Co", "16e", 0.6256, 0.6256, 0.6256], ["Pd", "4c", 0.25, 0.25, 0.25]], "relaxed_in": "r²SCAN", "starting_structure": "a calculated one from the Alexandria database"}, "values": {"sites": {"Ta": {"Vzz_1e21_V_per_m2": 0.0}, "Co": {"Vzz_1e21_V_per_m2": -4.49, "asymmetry": 0.0, "Vzz_axis": "along ⟨111⟩", "isotope": "59Co", "quadrupole_coupling_size_MHz": 45.6, "highest_NQR_line_MHz": 9.78}, "Pd": {"Vzz_1e21_V_per_m2": 0.0}}}, "ground_state": {"method": "r²SCAN", "program": "dft", "energy_above_hull_meV_per_atom": 30, "magnetic_order": "ferromagnetic"}, "notes_on_the_results": {"notes": ["Among the atoms of Co, Vzz lies along 4 different directions.", "By Löwdin's projections, Co's d orbitals hold 7.73 electrons, and dxy + dx²−y² − (dxz + dyz)/2 − dz² is −0.01, with z along the axis of Vzz. These counts move charge from anions to cations, so they compare only between sites with like neighbours, and to about 0.03 electron. A positive imbalance makes Vzz more positive, but uneven p orbitals, which aren't counted, often outweigh it."]}, "run_times": {"this_property": ["r²SCAN single point with electric field gradients, 2 runs (6 atoms, spin-polarised): 94 s (14×14×14 k-mesh) and 2.4 min (17×17×17 k-mesh) on 4 vCPUs (AMD EPYC).", "r²SCAN single point (6 atoms, 11×11×11 k-mesh, spin-polarised): 55 s on 4 vCPUs (AMD EPYC).", "Together these used 19 vCPU-minutes."]}}